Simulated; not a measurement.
{"formula": "NiCo2O6", "space_group": "C2/m", "property": "refractive index and optical absorption", "method": {"name": "r²SCAN+U+rVV10 by independent particles, moved to HSE06's gap, without excitons, local fields, phonons or spin–orbit coupling", "program": "dft", "known_error": "We have no test on magnets, and in our tests on 54 other crystals with direct gaps over 1.2 eV, it missed the refractive index measured below the gap by 3% on average."}, "notes": ["In a magnet one shift for all transitions is crude, and those within an ion's own shell, which colour many such crystals, are missing. Its magnetic order, with its orbitals, has less symmetry than the given structure, and so adds to any difference between polarisations. Domains, or warmth, would average that part out. Local fields would lower the index and the absorption most for light polarised perpendicular to its layers. In our tests on four layered semiconductors, that index less the one within the layers was 0.2 to 0.6 too high, so a large birefringence may be half the real one, and a small one many times too small or of the wrong sign.", "The onsets share the error of HSE06's gap. In our tests on 44 magnetic insulators of 3d metals, HSE06 missed the measured gap, mostly an edge of absorption, by 0.7 eV on average, and was usually too wide.", "The remaining notes are on the crystal's structure and ground state.", "In our tests on oxides, the gap in r²SCAN with a U missed measured ones by 0.5 eV on average, and was about as often too wide as too narrow.", "r²SCAN+U+rVV10 can choose the wrong magnetic order, or give one to a crystal that really has none."], "caution": "Some of these results are doubtful; see the notes after them.", "structure": {"cell": {"a": 11.899, "b": 2.794, "c": 5.43, "beta": 100.81}, "sites": [["Ni", "2a", 0, 0, 0], ["Co", "4i", 0.3338, 0, 0.6668], ["O", "4i", 0.1575, 0, 0.1032], ["O", "4i", 0.1748, 0, 0.5633], ["O", "4i", 0.4928, 0, 0.7712]], "relaxed_in": "r²SCAN+U+rVV10 (U = 2.4 eV on Ni and 2.3 eV on Co)", "starting_structure": "a calculated one from the Materials Project"}, "values": {"refractive_index_at_long_wavelengths": 2.92, "electronic_permittivity": 8.51, "refractive_index_at_589_nm": 3.34, "refractive_index_at_589_nm_by_polarisation": {"at 36° from c": 2.71, "at 48° from a": 3.6, "at 15° from b": 3.63}, "birefringence_at_long_wavelengths": 0.722, "birefringence_at_589_nm": 0.923, "abbe_number": null, "onset_of_direct_absorption_at_1_per_μm_eV": 2.38, "onset_above_band_gap_eV": 0.11, "onset_of_direct_absorption_at_10_per_μm_eV": 2.76, "direct_absorption_at_589_nm_per_μm": 0, "efficiency_of_an_ideal_solar_cell_0.5_μm_thick_by_direct_absorption_percent": 13.9}, "ground_state": {"method": "r²SCAN+U+rVV10", "program": "dft", "energy_above_hull_meV_per_atom": 185, "magnetic_order": "antiferromagnetic"}, "notes_on_the_results": {"notes": ["Every transition is moved up by 0.85 eV, which makes the least direct gap 2.31 eV, as in HSE06. The band gap in HSE06 is 2.27 eV, and without phonons nothing is absorbed between the two.", "The transition across r²SCAN+U+rVV10's least direct gap is weak: its Kane energy 2|p|²/m is 0.03 eV, as a mean over polarisations. The first transition at that point whose mean Kane energy is 1 eV or more lies 2.71 eV higher.", "Some polarisation reaches 1 per μm at 2.31 eV, and at 2.58 eV all of them do, a spread of 0.27 eV. The first polarisation lies at 39° from a and the last at 12° from b, 85° apart.", "Up to 9 eV, the mean ε₂, smoothed by 0.1 eV, has a peak of 16 at 3.6 eV.", "The mean index rises by 0.5620 from 656 to 486 nm, for an Abbe number of 4.2, which doesn't count, since the crystal absorbs at or near those wavelengths.", "Sunlight (AM1.5G) offers 9.4 mA/cm² above the band gap of 2.27 eV, of which a film 500 nm thick on a mirror, with no reflection at its front, absorbs 7.7. With only the radiative loss of a perfect absorber with that gap, a film's efficiency would be 13.9%.", "If this gap lies between the filled and the empty d levels of Ni, HSE06 may overstate it, since in pyrite it sets such levels over 1 eV farther apart than GW does (Zhang and Jiang, 2021, Front. Chem. 9, 747972). The onsets would then be too high, and the index too low."]}, "run_times": {"this_property": ["HSE06 single point with band energies (18 atoms, 48 k-points, bands at 9 k-points, spin-polarised): 58 s on 16 vCPUs (AMD EPYC).", "r²SCAN+U+rVV10 single point with independent-particle optics (18 atoms, 240 k-points, 162 bands, k·p interpolation between the k-points, spin-polarised): 2.4 min on 16 vCPUs (AMD EPYC).", "r²SCAN+U+rVV10 single point with independent-particle optics (18 atoms, 240 k-points, 1 k-point for the optics, 53 empty bands, spin-polarised): 65 s on 16 vCPUs (AMD EPYC).", "Together these used 71 vCPU-minutes."]}}